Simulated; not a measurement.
{"formula": "Ba2Ca", "space_group": "R-3m", "property": "magnetic ground state among collinear orders", "method": {"name": "r²SCAN", "program": "dft", "known_error": "On metals with no moment on V to Ni or in an f shell in our tests, it told rightly whether a magnet has a net moment or is an antiferromagnet in 4 of 7, gave moments to 7 of 18 that have no magnetic order, and made weak magnets' moments several times too large. Its competing phases and elements may have used any of our builds. Put on one zero, their energies agreed within 0.13 meV per atom in nine of ten, but about one magnetic run in fifty ended in another state."}, "notes": ["The moments are spins alone, and a site's is that within a sphere whose radius is about 0.4 of its atom's shortest bond."], "caution": "Some of these results are doubtful; see the notes after them.", "values": {"magnetic_order": "antiferromagnetic", "kind_of_order_is_decided_in_this_method": true, "net_moment_μB_per_formula_unit": 0.0, "site_moments_μB": {"Ba": [0.08, -0.08]}, "list_of_orders": [{"order": "the ground state's order (spins opposed in all of the Ba–Ba pairs at 4.52 Å)", "energy_meV_per_magnetic_atom": -26}, {"order": "parallel spins (0.3 μB on Ba and 0.2 μB on Ca)", "energy_meV_per_magnetic_atom": 0}, {"order": "spins opposed in all of the Ba–Ba pairs at 4.52 Å and all of the Ba–Ca pairs at 7.07 Å (0.2 μB on Ba and 0.2 μB on Ca)", "energy_meV_per_magnetic_atom": 25}]}, "structure": {"cell": {"a": 4.382, "c": 31.86}, "sites": [["Ba", "6c", 0, 0, 0.2282], ["Ca", "3a", 0, 0, 0]], "relaxed_in": "r²SCAN", "starting_structure": "a calculated one from the Open Quantum Materials Database"}, "ground_state": {"method": "r²SCAN", "program": "dft", "energy_above_hull_meV_per_atom": 15}, "notes_on_the_results": {"notes": ["By their coarse meshes of k-points, the list's energies can be several meV off.", "Spins are parallel out to 4.38 Å, and opposed in all of the Ba–Ba pairs at 4.67 Å and in all at 6.40 Å. The spins form alternating (001) layers, 3.9 to 6.7 Å apart. DFT often gives a metal weak moments that the real one lacks, so this one's may not be real.", "This is the lowest state found from ten collinear starts. The list's distances and energies, per Ba, are from rougher runs with fewer k-points, on the structure relaxed from parallel spins. With the two compared states relaxed and with the full k-points, this state lies 28 meV per Ba below parallel spins. The list leaves out the state without moments, which lies at +46."]}}